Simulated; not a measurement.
{"formula": "Yb2Te4SO14", "space_group": "P-1", "property": "electric field gradients and quadrupole couplings", "method": {"name": "r²SCAN", "program": "dft", "known_error": "In our tests on 74 crystals, none a known magnet or with a U, 83 quadrupole couplings lay typically 10% from the measured ones, but small ones can be far off, and in four salts with nearly degenerate d orbitals Fe's Mössbauer splittings were mostly 1.6 to 3 times too large."}, "notes": ["The gradients are for atoms at rest. Vzz is the tensor's principal value of largest size. A coupling is the size of eQVzz/h, for the isotope's tabulated quadrupole moment Q (Stone, IAEA, INDC(NDS)-0833, 2021). A site's number counts its element's sites in the structure's order.", "Spin–orbit coupling is left out, which can move the gradients at and beside Yb and Te. In our tests it moved some heavy elements' by next to nothing, and Bi's in Bi₂Se₃ by over half.", "The gradients are those of the magnetic state, whose order, uneven filling of the orbitals or slight distortion can give a site a gradient or an asymmetry that the structure's symmetry forbids. Where it makes a site's atoms differ, the largest is given. An NQR line leaves out the hyperfine field of that order, which would split it.", "The remaining notes are on the crystal's structure and ground state.", "r²SCAN binds trivalent Yb too weakly, by about 0.6 eV for each Yb atom beyond its usual error, and divalent YbCl₂ by 0.4, in our tests against measurement. It also puts Yb's filled 4f levels too high, which narrows the gap of a compound of divalent Yb or closes it.", "Beside the open 4f shell of trivalent Ce, Eu or Yb, the gap in r²SCAN usually opens at the 4f levels, and was 4 to 8 times too narrow in our tests on five oxides.", "r²SCAN can choose the wrong magnetic order, or give one to a crystal that really has none."], "caution": "Some of these results are doubtful; see the notes after them.", "structure": {"cell": {"a": 6.779, "b": 9.335, "c": 9.853, "alpha": 90.35, "beta": 72.73, "gamma": 89.09}, "sites": [["Yb", "2i", 0.1313, 0.1957, 0.4218], ["Yb", "2i", 0.2486, 0.9797, 0.7191], ["Te", "2i", 0.1247, 0.2516, 0.0428], ["Te", "2i", 0.2686, 0.8997, 0.2135], ["Te", "2i", 0.4263, 0.6374, 0.8561], ["Te", "2i", 0.4433, 0.6965, 0.4582], ["S", "2i", 0.0168, 0.4533, 0.7142], ["O", "2i", 0.0182, 0.3785, 0.5815], ["O", "2i", 0.024, 0.9244, 0.3675], ["O", "2i", 0.0869, 0.4038, 0.2815], ["O", "2i", 0.0854, 0.123, 0.1967], ["O", "2i", 0.0942, 0.6274, 0.1592], ["O", "2i", 0.1757, 0.1102, 0.9053], ["O", "2i", 0.2224, 0.8136, 0.5625], ["O", "2i", 0.2245, 0.783, 0.8784], ["O", "2i", 0.2336, 0.4763, 0.7137], ["O", "2i", 0.3517, 0.1658, 0.5649], ["O", "2i", 0.3981, 0.7355, 0.2767], ["O", "2i", 0.4103, 0.0294, 0.2949], ["O", "2i", 0.4251, 0.2523, 0.0437], ["O", "2i", 0.4351, 0.3174, 0.332]], "relaxed_in": "r²SCAN", "starting_structure": "a measured one from the Crystallography Open Database"}, "values": {"sites": {"Yb1": {"Vzz_1e21_V_per_m2": null}, "Yb2": {"Vzz_1e21_V_per_m2": null}, "Te1": {"Vzz_1e21_V_per_m2": -53.7, "asymmetry": 0.55}, "Te2": {"Vzz_1e21_V_per_m2": -51.9, "asymmetry": 0.4}, "Te3": {"Vzz_1e21_V_per_m2": -48.6, "asymmetry": 0.22}, "Te4": {"Vzz_1e21_V_per_m2": -52.5, "asymmetry": 0.37}, "S": {"Vzz_1e21_V_per_m2": -1.34, "asymmetry": 0.46, "isotope": "33S", "quadrupole_coupling_size_MHz": 2.25, "highest_NQR_line_MHz": 1.16}, "O1": {"Vzz_1e21_V_per_m2": 14.2, "asymmetry": 0.09, "Vzz_axis": "towards a neighbouring S", "isotope": "17O", "quadrupole_coupling_size_MHz": 8.78, "highest_NQR_line_MHz": 2.63}, "O2": {"Vzz_1e21_V_per_m2": 11.4, "asymmetry": 0.04, "Vzz_axis": "towards a neighbouring Te", "isotope": "17O", "quadrupole_coupling_size_MHz": 7.06, "highest_NQR_line_MHz": 2.12}, "O3": {"Vzz_1e21_V_per_m2": 13.8, "asymmetry": 0.18, "Vzz_axis": "towards a neighbouring S", "isotope": "17O", "quadrupole_coupling_size_MHz": 8.52, "highest_NQR_line_MHz": 2.54}, "O4": {"Vzz_1e21_V_per_m2": 10.7, "asymmetry": 0.15, "Vzz_axis": "towards a neighbouring Te", "isotope": "17O", "quadrupole_coupling_size_MHz": 6.64, "highest_NQR_line_MHz": 1.98}, "O5": {"Vzz_1e21_V_per_m2": 13.3, "asymmetry": 0.14, "Vzz_axis": "towards a neighbouring S", "isotope": "17O", "quadrupole_coupling_size_MHz": 8.2, "highest_NQR_line_MHz": 2.45}, "O6": {"Vzz_1e21_V_per_m2": 10.8, "asymmetry": 0.23, "Vzz_axis": "towards a neighbouring Te", "isotope": "17O", "quadrupole_coupling_size_MHz": 6.66, "highest_NQR_line_MHz": 1.98}, "O7": {"Vzz_1e21_V_per_m2": 10.4, "asymmetry": 0.41, "Vzz_axis": "towards a neighbouring Te", "isotope": "17O", "quadrupole_coupling_size_MHz": 6.41, "highest_NQR_line_MHz": 1.87}, "O8": {"Vzz_1e21_V_per_m2": 10.9, "asymmetry": 0.54, "Vzz_axis": "towards a neighbouring Te", "isotope": "17O", "quadrupole_coupling_size_MHz": 6.78, "highest_NQR_line_MHz": 1.93}, "O9": {"Vzz_1e21_V_per_m2": 13.3, "asymmetry": 0.21, "Vzz_axis": "towards a neighbouring S", "isotope": "17O", "quadrupole_coupling_size_MHz": 8.21, "highest_NQR_line_MHz": 2.44}, "O10": {"Vzz_1e21_V_per_m2": 11.3, "asymmetry": 0.21, "Vzz_axis": "towards a neighbouring Te", "isotope": "17O", "quadrupole_coupling_size_MHz": 6.99, "highest_NQR_line_MHz": 2.08}, "O11": {"Vzz_1e21_V_per_m2": 12.5, "asymmetry": 0.45, "Vzz_axis": "at 27° to its shortest bond (to Te)", "isotope": "17O", "quadrupole_coupling_size_MHz": 7.76, "highest_NQR_line_MHz": 2.24}, "O12": {"Vzz_1e21_V_per_m2": 10.3, "asymmetry": 0.43, "Vzz_axis": "towards a neighbouring Te", "isotope": "17O", "quadrupole_coupling_size_MHz": 6.37, "highest_NQR_line_MHz": 1.85}, "O13": {"Vzz_1e21_V_per_m2": 11.8, "asymmetry": 0.63, "Vzz_axis": "at 15° to its shortest bond (to Te)", "isotope": "17O", "quadrupole_coupling_size_MHz": 7.3, "highest_NQR_line_MHz": 2.05}, "O14": {"Vzz_1e21_V_per_m2": 12.0, "asymmetry": 0.42, "Vzz_axis": "towards a neighbouring Te", "isotope": "17O", "quadrupole_coupling_size_MHz": 7.42, "highest_NQR_line_MHz": 2.16}}}, "ground_state": {"method": "r²SCAN", "program": "dft", "energy_above_hull_meV_per_atom": 0, "magnetic_order": "antiferromagnetic", "kind_of_order_is_decided_in_this_method": false}, "notes_on_the_results": {"notes": ["In 10²¹ V/m², Vzz comes out as +10.4 (asymmetry 0.25) at Yb1 and −11.6 (asymmetry 0.75) at Yb2. That isn't given as a value, since the f shell may be partly filled, and this calculation can't be relied on for which of its orbitals are filled.", "By Löwdin's projections, O1's p orbital along the axis of Vzz holds 1.45 electrons, and the two across it 1.78 each on average; O3's p orbital along the axis of Vzz holds 1.45 electrons, and the two across it 1.79 each on average; O9's p orbital along the axis of Vzz holds 1.46 electrons, and the two across it 1.79 each on average. These counts move charge from anions to cations, so they compare only between sites with like neighbours, and to about 0.03 electron. In our tests such counts followed large changes of a gradient, but not always those of about 10%.", "The remaining notes are on the crystal's structure and ground state.", "The magnetic order is undecided, since the lowest states are too close to rank with confidence.", "The ground state's band edges weren't searched for again with spin–orbit coupling, so its gap with that may be too wide."]}, "run_times": {"this_property": ["r²SCAN single point with electric field gradients, with its SCF unconverged (42 atoms, 72 k-points, spin-polarised): 21 min on 16 vCPUs (AMD EPYC).", "r²SCAN single point with electric field gradients (42 atoms, 72 k-points, spin-polarised): 18 min on 32 vCPUs (Intel Xeon).", "r²SCAN single point, with its SCF unconverged (42 atoms, 72 k-points, spin-polarised): 21 min on 16 vCPUs (AMD EPYC).", "r²SCAN single point (42 atoms, 72 k-points, spin-polarised): 27 min on 32 vCPUs (AMD EPYC).", "Together these used 35 vCPU-hours."]}}